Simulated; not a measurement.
{"formula": "SrCrO4", "space_group": "P2_1/c", "property": "the gap in a hybrid whose share of exact exchange follows the crystal's screening", "method": {"name": "a dielectric-dependent hybrid, starting from the crystal as relaxed in r²SCAN", "program": "dft", "run_in": "DD-r²SCANH with spin–orbit coupling", "in_general": "DD-r²SCANH is r²SCAN with a share 1/ε∞ of exact exchange at every range. Elements beyond Ni bring spin–orbit coupling, except beside some lanthanides. Zero-point motion, narrowing wide gaps by up to 1 eV, is omitted. Allowing for both, over 39 solids (Riemelmoser et al., 2026, Nat. Commun. 17, 8323) its mean error was 0.1 eV for gaps under 4.5 eV and 0.4 above. HSE06 rivals it only below 2 eV. The DFT code gives the permittivity and the levels, and our own scripts find the band edges among them.", "caveats": ["This hybrid has no fitted number, but its authors chose r²SCAN as its base by agreement with measured band gaps, and this crystal may have been among those compared."]}, "notes": ["The DFT code calculated the crystal as relaxed in r²SCAN, with no atom moved, in the dielectric-dependent hybrid DD-r²SCANH, which here is r²SCAN with 29.5% exact exchange at every range."], "values": {"band_gap_by_DD-r²SCANH_in_eV": 5.67, "excess_of_the_least_direct_gap_over_the_band_gap_by_DD-r²SCANH_in_eV": 0.03, "electronic_permittivity_by_r²SCAN": 3.38}, "structure": {"cell": {"a": 6.734, "b": 7.392, "c": 8.595, "beta": 126.57}, "sites": [["Sr", "4e", 0.1709, 0.1578, 0.2731], ["Cr", "4e", 0.3119, 0.6652, 0.1971], ["O", "4e", 0.1199, 0.6618, 0.6197], ["O", "4e", 0.2003, 0.5046, 0.2568], ["O", "4e", 0.33, 0.6019, 0.0238], ["O", "4e", 0.4071, 0.2202, 0.1217]], "relaxed_in": "r²SCAN", "starting_structure": "a measured one from the Crystallography Open Database"}, "notes_on_the_results": {"notes": ["That share is the inverse of the electronic permittivity, which by perturbation theory in r²SCAN is 3.38, the mean of the principal values 3.28, 3.32 and 3.56.", "Band gap in DD-r²SCANH, with spin–orbit coupling: 5.67 eV, indirect, from the zone-boundary point k = (0.5, 0, 0) to a point near k = (0.25, 0.19, 0.17). At their nearest, the two edges' k-points lie 0.28 Å⁻¹ apart. The least direct gap is 5.70 eV, at a point near k = (0.5, 0.09, 0). Without the coupling the band gap is the same. The change that the coupling makes was found on a coarser k-mesh. Here k is in the reciprocal axes of the conventional cell."]}, "run_times": {"this_calculation": ["r²SCAN DFPT permittivity and Born charges with their ground state (24 atoms, 36 k-points, further k-points of its own for the field's response): 33 s on 16 vCPUs (Intel Xeon).", "r²SCAN-based global hybrid single point with band energies, 2 runs (24 atoms, bands at 10 k-points): 99 s (12 k-points) and 2.4 min (20 k-points) on 16 vCPUs (AMD EPYC).", "r²SCAN+SOC single point with band energies (24 atoms, 3×3×3 k-mesh, with a search for the band edges over many further k-points): 23 s on 16 vCPUs (AMD EPYC).", "r²SCAN-based global hybrid+SOC single point with band energies (24 atoms, 12 k-points, bands at 4 k-points): 5.8 min on 32 vCPUs (Intel Xeon).", "Together these used 4.4 vCPU-hours."]}}